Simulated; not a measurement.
{"formula": "Y3NbRu4", "space_group": "P4/mmm", "property": "electric field gradients and quadrupole couplings", "method": {"name": "r²SCAN", "program": "dft", "known_error": "In our tests on 74 crystals, 83 quadrupole couplings of various elements lay typically 10% from the measured ones, and within 25% four times in five, though small ones can be far off."}, "notes": ["The gradients are for atoms at rest. Vzz is the tensor's principal value of largest size. A coupling is the size of eQVzz/h, for the isotope's tabulated quadrupole moment Q (Stone, IAEA, INDC(NDS)-0833, 2021). A site's number counts its element's sites in the structure's order."], "caution": "Some of these results are doubtful; see the notes after them.", "structure": {"cell": {"a": 3.301, "c": 13.593}, "sites": [["Y", "1a", 0, 0, 0], ["Y", "2g", 0, 0, 0.2519], ["Nb", "1b", 0, 0, 0.5], ["Ru", "2h", 0.5, 0.5, 0.1287], ["Ru", "2h", 0.5, 0.5, 0.393]], "relaxed_in": "r²SCAN", "starting_structure": "a calculated one from the Alexandria database"}, "values": {"sites": {"Y1": {"Vzz_1e21_V_per_m2": -0.81, "asymmetry": 0.0}, "Y2": {"Vzz_1e21_V_per_m2": -1.85, "asymmetry": 0.0}, "Nb": {"Vzz_1e21_V_per_m2": 1.31, "asymmetry": 0.0, "Vzz_axis": "along c", "isotope": "93Nb", "quadrupole_coupling_size_MHz": 10.2, "highest_NQR_line_MHz": 1.69}, "Ru1": {"Vzz_1e21_V_per_m2": 3.02, "asymmetry": 0.0, "isotope": "101Ru", "quadrupole_coupling_size_MHz": 33.6, "highest_NQR_line_MHz": 10.1}, "Ru2": {"Vzz_1e21_V_per_m2": -2.92, "asymmetry": 0.0, "isotope": "101Ru", "quadrupole_coupling_size_MHz": 32.5, "highest_NQR_line_MHz": 9.75}}}, "ground_state": {"method": "r²SCAN", "program": "dft", "energy_above_hull_meV_per_atom": 31, "magnetic_order": "none"}, "notes_on_the_results": {"notes": ["At Nb, a coarser mesh of k-points changes the gradient by 8%.", "By Löwdin's projections, Nb's d orbitals hold 4.01 electrons, and dxy + dx²−y² − (dxz + dyz)/2 − dz² is −0.01, with z along the axis of Vzz. These counts move charge from anions to cations, so they compare only between sites with like neighbours, and to about 0.03 electron. A positive imbalance makes Vzz more positive, but uneven p orbitals, which aren't counted, often outweigh it.", "At Y1, Y2, Ru1 and Ru2, a coarser mesh of k-points may change the gradient by up to a quarter, or by 0.04 × 10²¹ V/m² where it is small."]}, "run_times": {"this_property": ["r²SCAN single point with electric field gradients (8 atoms, 2,592 k-points): 9 s on 16 vCPUs (AMD EPYC).", "r²SCAN single point with electric field gradients (8 atoms, 1,350 k-points): 29 s on 4 vCPUs (AMD EPYC).", "r²SCAN single point (8 atoms, 576 k-points): 20 s on 4 vCPUs (AMD EPYC).", "Together these used 5.7 vCPU-minutes."]}}